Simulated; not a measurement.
{"formula": "Ba3Ga3TaSi2O14", "space_group": "P321", "property": "Seebeck coefficient against doping and temperature", "of": {"carriers": "electrons"}, "method": {"name": "Boltzmann equation at a constant relaxation time, on HSE06's bands with spin–orbit coupling, as our own script fitted them to its levels and r²SCAN's", "program": "The DFT code and BoltzTraP2 26.3.1"}, "notes": ["BoltzTraP2 interpolated the bands from 45 k-points that symmetry leaves distinct, and misses further points near the edges by about 3 meV.", "Each mass is that of one parabolic band with as many electrons and the same conductivity or Seebeck coefficient.", "The values without an axis are for grains of all orientations side by side.", "While one sign of carrier conducts, the coefficient depends on how the relaxation time changes with energy, and not on its length. The second set of values has scattering in proportion to the density of states, which in doped crystals missed measurements by more, nearly always falling short, and sometimes had the wrong sign.", "The highest power factor is sought among the dopings of 10¹⁷ to 10²¹ per cm³ that give the coefficient the carriers' own sign, and leave the Fermi level within 0.5 eV of the gap.", "Doping only moves the Fermi level in the static crystal's bands, which is crude at 10²¹ per cm³. Phonon drag and polarons are left out, and whether the crystal can be so doped or so heated isn't calculated.", "The remaining notes are on the crystal's structure and ground state.", "In a wide-gap oxide of Ti, V, Nb, Ta, Mo or W, the gap in r²SCAN is typically 0 to 15% below the measured edge of absorption, by our tests."], "caution": "Some of these results are doubtful; see the notes after them.", "structure": {"cell": {"a": 8.538, "c": 5.195}, "sites": [["Ba", "3e", 0.4311, 0, 0], ["Ga", "3f", 0.7441, 0, 0.5], ["Ta", "1a", 0, 0, 0], ["Si", "2d", "1/3", "2/3", 0.4808], ["O", "2d", "1/3", "2/3", 0.7878], ["O", "6g", 0.1074, 0.2171, 0.7741], ["O", "6g", 0.176, 0.7014, 0.3553]], "relaxed_in": "r²SCAN", "starting_structure": "a measured one from the Crystallography Open Database"}, "values": {"net_doping_per_cm3": [1e+18, 1e+19, 1e+20, 1e+21], "seebeck_coefficient_microvolt_per_K": {"300 K": [-444, -252, -96, -34], "600 K": [-549, -353, -176, -62], "900 K": [-617, -420, -232, -84]}, "seebeck_coefficient_with_scattering_by_density_of_states_microvolt_per_K": {"300 K": [-385, -195, -47, -39], "600 K": [-476, -280, -102, -25], "900 K": [-536, -339, -152, -27]}, "seebeck_coefficient_by_axis_microvolt_per_K": {"a": {"300 K": [-436, -243, -82, 38], "600 K": [-520, -323, -137, 28], "900 K": [-566, -368, -174, 6]}, "c": {"300 K": [-451, -258, -106, -44], "600 K": [-568, -373, -197, -76], "900 K": [-641, -444, -256, -98]}}, "conductivity_over_relaxation_time_1e18_per_ohm_m_s": {"300 K": [0.042, 0.42, 3.7, 22], "600 K": [0.036, 0.36, 3.3, 20], "900 K": [0.03, 0.29, 2.8, 18]}, "conductivity_over_relaxation_time_by_axis_1e18_per_ohm_m_s": {"a": {"300 K": [0.028, 0.28, 2.3, 4.1], "600 K": [0.021, 0.21, 1.7, 4.0], "900 K": [0.014, 0.14, 1.2, 3.7]}, "c": {"300 K": [0.07, 0.7, 6.7, 57], "600 K": [0.066, 0.66, 6.4, 53], "900 K": [0.06, 0.6, 5.8, 47]}}, "fermi_level_above_the_conduction_band_bottom_eV": {"300 K": [-0.07, 0.0, 0.1, 0.32], "600 K": [-0.2, -0.08, 0.07, 0.31], "900 K": [-0.36, -0.18, 0.01, 0.28]}, "conductivity_mass_in_electron_masses": {"300 K": [0.67, 0.68, 0.75, 1.3], "600 K": [0.78, 0.79, 0.86, 1.4], "900 K": [0.95, 0.96, 1.0, 1.6]}, "seebeck_mass_in_electron_masses": {"300 K": [0.68, 0.69, 0.74, 1.1], "600 K": [0.77, 0.78, 0.84, 1.1], "900 K": [0.87, 0.87, 0.91, 0.98]}, "highest_power_factor_over_relaxation_time_1e10_W_per_m_K2_s": {"300 K": 3.6, "600 K": 11, "900 K": 18}, "doping_at_that_power_factor_per_cm3": {"300 K": 5e+19, "600 K": 3e+20, "900 K": 3e+20}, "seebeck_coefficient_at_that_power_factor_microvolt_per_K": {"300 K": -130, "600 K": -119, "900 K": -153}, "gap_of_these_bands_eV": 5.62}, "ground_state": {"method": "r²SCAN", "program": "dft", "energy_above_hull_meV_per_atom": 0, "magnetic_order": "none"}, "notes_on_the_results": {"notes": ["The bands are r²SCAN's, corrected by a fit to HSE06's own levels at 36 k-points. Near the edges the fit misses a point that is left out of it by about 1 meV, on average.", "The bands have a gap of 5.62 eV, against a gap of 4.50 eV in r²SCAN with spin–orbit coupling.", "Within 0.3 eV of their bottom, the conduction bands have minima at Γ (one valley)."], "on_the_method": {"known_error": "In our only tests with gaps over 1 eV in r²SCAN, on three oxides and TiCoSb, whose gaps reach 2.2 eV, it fell short of all 14 measured coefficients, typically by a third."}}, "run_times": {"this_property": ["r²SCAN+SOC single point with band energies, 4 runs (23 atoms, 36 k-points): from 24 s (bands at 3 k-points) to 58 s (bands at 50 k-points) on 16 vCPUs (AMD EPYC), summing to 2.7 min.", "Gaussian-process model of a hybrid's correction to the bands, 3 runs: 2 s each on 4 vCPUs (AMD EPYC), summing to 6 s.", "HSE06+SOC single point with band energies, 4 runs (23 atoms, 16 k-points, light settings): from 2.8 min (bands at 6 k-points) to 4.0 min (bands at 9 k-points) on 32 vCPUs (AMD EPYC), summing to 14 min.", "BoltzTraP2, band interpolation and Boltzmann transport (23 atoms, 32 bands, 45 irreducible k-points): 9 s on 4 vCPUs (AMD EPYC).", "BoltzTraP2, band interpolation and search for valleys (23 atoms, 32 bands, 45 irreducible k-points): 3 s on 4 vCPUs (AMD EPYC).", "Together these used 8.1 vCPU-hours."]}}